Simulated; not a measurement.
{"formula": "YMgGe", "space_group": "Pnma", "property": "relaxed structure and formation energy", "method": {"name": "r²SCAN", "program": "dft", "known_error": "On alloys and other crystals with few anions or none in our tests, it missed measured formation enthalpies by 0.05 eV per atom and volumes by 1.5% on average. Its competing phases and elements may have used any of our builds. Put on one zero, their energies agreed within 0.13 meV per atom in nine of ten, but about one magnetic run in fifty ended in another state."}, "notes": ["A learned potential took the relaxation's first steps, and DFT finished it. No distortion of lower symmetry was looked for, except any that an order of spins or orbitals brings, so the crystal may be unstable against one.", "The hull is built from a list of measured and predicted phases of these elements, in the same method. Most of those were relaxed by a learned potential and then loosely by DFT, which in a few left the potential's cell as it was.", "In our tests the cohesive energies of 22 transition metals missed by 0.4 eV per atom on average, and a compound carries its elements' errors in proportion.", "The states at the Fermi level are averaged over about 0.1 eV.", "The formation energy is relative to hcp Y (ferromagnetic in r²SCAN, unlike the real metal; the moments lower that metal by about 40 meV per Y atom), hcp Mg and diamond Ge."], "caution": "Some of these results are doubtful; see the notes after them.", "structure": {"cell": {"a": 7.224, "b": 4.231, "c": 8.651}, "sites": [["Y", "4c", 0.0295, 0.25, 0.1724], ["Mg", "4c", 0.1429, 0.25, 0.5594], ["Ge", "4c", 0.2639, 0.25, 0.8737]], "relaxed_in": "r²SCAN", "before_relaxation": {"source": "a calculated one from the Alexandria database", "space_group": "Pnma", "cell": {"a": 7.198, "b": 4.259, "c": 8.703}, "sites": [["Y", "4c", 0.0314, 0.25, 0.1733], ["Mg", "4c", 0.142, 0.25, 0.5597], ["Ge", "4c", 0.2607, 0.25, 0.874]]}}, "values": {"formation_energy_eV_per_atom": -0.705, "energy_above_hull_meV_per_atom": 50, "cohesive_energy_eV_per_atom": 3.94, "band_gap_eV": 0.0, "states_at_fermi_level_per_eV_per_atom": 0.45, "unenhanced_sommerfeld_coefficient_mJ_per_K2_per_mol_of_atoms": 1.06, "density_g_per_cm3": 4.67, "volume_Å3_per_atom": 22.03, "magnetic_order": "ferromagnetic", "kind_of_order_is_decided_in_this_method": true, "net_moment_μB_per_formula_unit": 0.58, "dimensions_of_bonding": 3, "is_polar": false, "nearest_neighbours_Å": {"Mg–Ge": 2.74, "Y–Ge": 3.02}, "neighbours": {"Y": "5 Ge (2 at 3.02, 1 at 3.09 and 2 at 3.12 Å), 6 Mg at 3.32 to 3.45 Å and 2 Y at 3.68 Å", "Mg": "4 Ge (2 at 2.74, 1 at 2.80 and 1 at 2.86 Å), 2 Mg at 3.13 Å and 6 Y at 3.32 to 3.45 Å", "Ge": "4 Mg (2 at 2.74, 1 at 2.80 and 1 at 2.86 Å) and 5 Y (2 at 3.02, 1 at 3.09 and 2 at 3.12 Å)"}, "lowest_mixture_of_other_formulas": [{"formula": "Y2MgGe2", "space_group": "P4/mbm", "share_of_atoms": 0.833, "formation_energy_eV_per_atom": -0.88, "structure_is_from": "the Materials Project"}, {"formula": "Mg", "share_of_atoms": 0.167}], "energy_above_that_mixture_meV_per_atom": 28}, "notes_on_the_results": {"notes": ["The crystal lies 50 meV per atom above another structure of this formula, one built by analogy with a form of TbMgSn, in space group I4/mmm. That structure has a formation energy of −0.754 eV per atom and 22.3 Å³ per atom, and is listed with 6 atoms in its primitive cell. On its own mesh of k-points, that structure's gap is zero in r²SCAN.", "The relaxed crystal is itself among the listed phases, one from Alexandria.", "DFT often gives a metal weak moments that the real one lacks, so this one's may not be real."]}, "run_times": {"relaxation_and_ground_state": ["The learned potential PET-MAD, first guess at the structure, which DFT may not use (12 atoms): 13 s on 4 vCPUs (AMD EPYC).", "r²SCAN single point, 11 runs: from 16 s (12 atoms, 32 k-points, spin-polarised) to 2.3 min (24 atoms, 80 k-points, spin-polarised, light settings) on 4 vCPUs, summing to 13 min.", "r²SCAN single point, 3 runs (spin-polarised): from 29 s (24 atoms, 72 k-points, light settings) to 42 s (12 atoms, 120 k-points, light settings) on 16 vCPUs, summing to 1.8 min.", "r²SCAN single point, 2 runs (24 atoms, spin-polarised, light settings): 3 s (72 k-points) and 3 s (60 k-points) on one H100 GPU.", "r²SCAN relaxation (12 atoms, 144 k-points, spin-polarised, 5 steps): 5 s on one H100 GPU.", "r²SCAN relaxation, 2 runs (24 atoms, spin-polarised): 94 s (72 k-points, 5 steps) and 2.8 min (180 k-points, 4 steps) on 16 vCPUs (Intel Xeon).", "r²SCAN relaxation (24 atoms, 72 k-points, spin-polarised, 4 steps): 7.0 min on 4 vCPUs (Intel Xeon Platinum 8488C).", "r²SCAN single point with band energies (12 atoms, 360 k-points, bands at 186 k-points, spin-polarised): 48 s on 16 vCPUs (Intel Xeon).", "Together these used 3.2 vCPU-hours and 12 s of an H100."]}}